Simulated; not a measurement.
{"formula": "Sc3Ni4B4C3", "space_group": "I4/mmm", "property": "Bader charges", "method": {"name": "r²SCAN, with Bader's analysis of the density", "program": "our DFT code", "known_error": "In our tests on over 100 crystals, our DFT code's and VASP's mean charges of an element differed by 0.01 e in the median, and by about 0.3 e at most, in perchlorates, where our DFT code's match a calculation with all the electrons."}, "notes": ["Sites are numbered by element in the order of the structure's list, and are given only where an element's atoms differ by 0.05 e or more.", "A Bader charge is not an oxidation state: in a salt it's usually smaller, and in an alloy it also counts how the atoms share the space.", "Our own script averages the atoms' charges, and gives any maximum of the density on a bond between two like atoms of a non-metal or metalloid to those atoms.", "Electrons between the atoms, as in an electride, count as an atom's unless the density has a maximum there."], "values": {"mean_charges_e": {"Sc": 1.78, "Ni": -0.13, "B": 0.55, "C": -2.34}, "charges_of_unlike_sites_e": {"C1": -2.55, "C2": -2.24}, "mean_basin_volumes_Å3": {"Sc": 9.6, "Ni": 11.5, "B": 6.3, "C": 15.0}}, "structure": {"cell": {"a": 3.364, "c": 25.582}, "sites": [["Sc", "2a", 0, 0, 0], ["Sc", "4e", 0, 0, 0.2946], ["Ni", "8g", 0, 0.5, 0.1028], ["B", "4e", 0, 0, 0.1498], ["B", "4e", 0, 0, 0.442], ["C", "2b", 0, 0, 0.5], ["C", "4e", 0, 0, 0.2076]], "relaxed_in": "r²SCAN", "starting_structure": "a calculated one, made by putting other elements into a structure from the Materials Project or the Crystallography Open Database and relaxing it with the learned potential PET-OMat"}, "ground_state": {"method": "r²SCAN", "program": "our DFT code", "energy_above_hull_meV_per_atom": 0, "magnetic_order": "none"}, "run_times": {"this_property": ["Our DFT code, r²SCAN single point with Bader charges (14 atoms, 675 k-points): 40 s on 4 vCPUs (AMD EPYC)."]}}